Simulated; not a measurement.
{"series": "MoO2I2* + Zn* → MoO2I* + ZnI* on Mo(110)", "what_changes": "the layer that covers the face", "about": "These values are gathered from the members' own records, and the series may have further members that aren't given here. A pair of members is compared in the methods that have both. The methods disagree on it if two put it in opposite orders, each by more than any stated margin, and it's otherwise too close to tell if one is within that margin. Signs are counted likewise. A percentage is null where the mean size is within the margin. Agreement between methods doesn't show that they're right.", "quantities": [{"quantity": "the top above the reactants, in eV", "methods_and_checks": ["Plane-wave PAW DFT. rev-vdW-DF2 made the structures and vibrations, from starts that learned potentials proposed, and r²SCAN+rVV10, optB88-vdW and RPBE are single points on those structures. optB88-vdW is close kin to rev-vdW-DF2, so their agreement shows little. RPBE has no dispersion, so it binds large fragments too weakly, to the slab and to each other. A star marks what is adsorbed. Energies are electronic, with no zero-point energy unless they say so. PET-MAD ran with D3 dispersion. A covered cell keeps its whole layer, and no barrier to getting through that is counted. Against 15 barriers of small molecules on Ru, Rh, Ir and NiAl, derived from measurements (three are those of functionals that match molecular beams, one of them RPBE), the mean absolute error was 0.41 eV (46% of the mean size) in rev-vdW-DF2, 0.50 (55%) in r²SCAN+rVV10, 0.35 (39%) in optB88-vdW and 0.16 (18%) in RPBE. On average rev-vdW-DF2 put the 7 from the gas 0.56 eV (77%) too low, the 5 splittings on the surface 0.29 eV (31%) too low and the 3 recombinations 0.28 eV (22%) too high. In rev-vdW-DF2, 29 differences between them of over 0.2 eV (0.87 on average) were 58% off, and 86% had the right sign. So rev-vdW-DF2 missed our pass mark (0.2 eV and 25%, with differences under 50% off and 85% right in sign). RPBE met it. Trends between faces are barely tested. No measured case had a halogen, a precursor or a large ligand, or was on Mo or a silicide. That check is of clean faces. Among spectators only two values were checked, water's binding among O on Ru and CO's barrier to burning among O on Rh (with 0.44 of a layer, against the measured 0.5), and the mean absolute error was 0.18 eV (20% of the mean size) in rev-vdW-DF2, 0.33 (37%) in r²SCAN+rVV10, 0.18 (21%) in optB88-vdW and 0.27 (30%) in RPBE. These are too few for a pass."], "members": [{"member": "none", "rev-vdW-DF2": 1.14, "r²SCAN+rVV10": 1.1, "optB88-vdW": 1.03, "RPBE": 0.78}, {"member": "Zn*, 16 in the cell, or 14.3 a nm²", "note": "On the lowest proposed path DFT found no saddle, and its start relaxed straight to the products. Its own record lists doubts.", "r²SCAN+rVV10": 0.21, "optB88-vdW": 0.01, "RPBE": -0.24}]}]}